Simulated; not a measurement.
{"formula": "YIr2B2", "space_group": "Fddd", "property": "phonon spectrum", "method": {"name": "harmonic phonons by finite displacements in r²SCAN", "program": "Our DFT code for the forces and phonopy 4.13 for the interpolation, with our own scripts for the force constants and sums", "known_error": "In our tests of r²SCAN, 11 of 136 crystals with a measured structure had an imaginary mode, and in 7 crystals whose lowest mode was at 20i to 73i cm⁻¹, VASP's lay within 9 cm⁻¹ of it."}, "notes": ["The force constants are from frozen waves at 5 distinct wavevectors, on a superlattice that is at least 10 Å across. The softest waves were calculated again with more k-points.", "The electrons are smeared by 0.15 eV, which weakens any anomaly that comes from the Fermi surface.", "The zone's boundary is listed only where a wave doubles the cell.", "In a metal an imaginary mode can depend on the functional: in our test on a compound without moments, one of about 70i cm⁻¹ in r²SCAN was a real 75 in PBEsol.", "The k-points can move a metal's low modes far: in our tests a denser mesh raised one by half in one metal, and made a large imaginary one real in another.", "A negative frequency is an imaginary one.", "Wavevectors q are in the reciprocal axes of the conventional cell. After ≡ comes the shortest equivalent one.", "The values leave out spin–orbit coupling."], "caution": "Some of these results are doubtful; see the notes after them.", "values": {"has_imaginary_modes": true, "most_imaginary_frequency_cm-1": -10, "most_imaginary_at": "q = (1, 0, 0) ≡ (0, 1, 1)", "highest_frequency_cm-1": 837, "optical_frequencies_at_gamma_cm-1": [76, 103, 106, 108, 110, 123, 126, 134, 145, 153, 168, 182, 203, 206, 232, 288, 289, 333, 375, 473, 487, 525, 533, 707, 736, 746, 837], "frequencies_at_zone_boundary_cm-1": {"q = (1, 0, 0) ≡ (0, 1, 1)": [-10, -10, 106, 106, 119, 119, 127, 127, 134, 134, 136, 136, 168, 168, 179, 179, 191, 191, 266, 266, 368, 368, 482, 482, 507, 507, 739, 739, 768, 768], "q = (1/2, 1/2, 1/2)": [42, 53, 58, 80, 93, 106, 112, 125, 126, 132, 136, 141, 153, 167, 172, 179, 203, 222, 273, 305, 332, 350, 481, 485, 516, 518, 715, 750, 759, 793], "q = (0, 0, 1)": [56, 56, 88, 88, 93, 93, 118, 118, 130, 130, 138, 138, 150, 150, 162, 162, 221, 221, 302, 302, 334, 334, 486, 486, 514, 514, 739, 739, 780, 780], "q = (0, 1, 0)": [58, 58, 69, 69, 90, 90, 127, 127, 134, 134, 151, 151, 177, 177, 189, 189, 201, 201, 270, 270, 379, 379, 474, 474, 518, 518, 716, 716, 786, 786]}, "dispersion_cm-1": {"(ζ, 0, 0)": {"ζ = 0": [0, 0, 0, 76, 103, 106, 108, 110, 123, 126, 134, 145, 153, 168, 182, 203, 206, 232, 288, 289, 333, 375, 473, 487, 525, 533, 707, 736, 746, 837], "ζ = 1/2*": [-17, 53, 60, 81, 98, 98, 119, 124, 124, 130, 134, 142, 144, 160, 171, 177, 215, 220, 265, 324, 327, 347, 482, 483, 510, 526, 712, 752, 756, 797], "ζ = 3/4*": [-51, 47, 92, 103, 110, 113, 119, 120, 129, 138, 139, 146, 160, 161, 166, 173, 198, 211, 258, 291, 353, 361, 479, 485, 504, 517, 721, 763, 764, 764], "ζ = 1": [-10, -10, 106, 106, 119, 119, 127, 127, 134, 134, 136, 136, 168, 168, 179, 179, 191, 191, 266, 266, 368, 368, 482, 482, 507, 507, 739, 739, 768, 768]}, "(0, ζ, 0)": {"ζ = 0": [0, 0, 0, 76, 103, 106, 108, 110, 123, 126, 134, 145, 153, 168, 182, 203, 206, 232, 288, 289, 333, 375, 473, 487, 525, 533, 707, 736, 746, 837], "ζ = 1/2*": [30, 41, 63, 91, 92, 104, 111, 120, 131, 131, 138, 139, 157, 167, 190, 200, 202, 223, 273, 280, 356, 381, 478, 479, 516, 528, 709, 729, 756, 821], "ζ = 1": [58, 58, 69, 69, 90, 90, 127, 127, 134, 134, 151, 151, 177, 177, 189, 189, 201, 201, 270, 270, 379, 379, 474, 474, 518, 518, 716, 716, 786, 786]}, "(0, 0, ζ)": {"ζ = 0": [0, 0, 0, 76, 103, 106, 108, 110, 123, 126, 134, 145, 153, 168, 182, 203, 206, 232, 288, 289, 333, 375, 473, 487, 525, 533, 707, 736, 746, 837], "ζ = 1/2*": [19, 50, 65, 92, 97, 107, 108, 113, 125, 126, 132, 133, 155, 155, 173, 191, 213, 229, 291, 302, 322, 363, 479, 488, 519, 524, 731, 737, 744, 822], "ζ = 1": [56, 56, 88, 88, 93, 93, 118, 118, 130, 130, 138, 138, 150, 150, 162, 162, 221, 221, 302, 302, 334, 334, 486, 486, 514, 514, 739, 739, 780, 780]}}, "density_of_states": {"bin_width_cm-1": 50, "percent_of_modes": [4, 11, 26, 13, 6, 5, 4, 3, 0, 7, 7, 0, 0, 0, 7, 6, 1], "percent_imaginary": 0.4}, "mean_frequency_cm-1": null, "zero_point_energy_meV_per_atom": null, "vibrational_entropy_J_per_K_mol_atoms": null, "isochoric_heat_capacity_J_per_K_mol_atoms": null}, "structure": {"origin_choice": 2, "cell": {"a": 5.825, "b": 9.28, "c": 10.778}, "sites": [["Y", "8a", 0.125, 0.125, 0.125], ["Ir", "16g", 0.125, 0.125, 0.497], ["B", "16f", 0.125, 0.4442, 0.125]], "relaxed_in": "r²SCAN", "starting_structure": "a measured one from the Crystallography Open Database"}, "ground_state": {"method": "r²SCAN", "program": "our DFT code", "energy_above_hull_meV_per_atom": 0, "magnetic_order": "none"}, "notes_on_the_results": {"notes": ["There are imaginary modes at 1 of the 5 wavevectors that were calculated. The lowest calculated mode is 10i cm⁻¹ at the zone-boundary point q = (1, 0, 0) ≡ (0, 1, 1). It has 69% of its kinetic energy on Y and 26% on Ir. Y moves furthest. So the crystal, as calculated, would probably distort at 0 K, unless zero-point motion prevents it. Heat can make such a structure stable, which harmonic phonons can't show. The interpolation between the waves goes down to 51i cm⁻¹, which may be its own error.", "The sums over the modes don't count as values, since they need every mode to be real. With every imaginary mode, which is 0.4% of all, taken as a real one of the same size, the sums over the zone give a mean frequency of 287 cm⁻¹, a zero-point energy of 53.4 meV per atom, and at 298 K an entropy of 27.6 and a heat capacity of 20.5 J/(K·mol of atoms). The lowest gap in the spectrum runs from 232 to 258 cm⁻¹.", "The dispersion's lines are in the reciprocal axes of the conventional cell, and run from Γ up to the wave that doubles the primitive cell. A point with * is interpolated, which is least sure for the lowest branches, and can make a real mode imaginary. A mode with * that lies below the lowest calculated one may be the interpolation's own error. Here the interpolation may well make the lowest modes too soft."]}, "run_times": {"this_property": ["Our DFT code, r²SCAN single point, 46 runs: from 11 s (10 atoms, 768 k-points) to 2.3 min (20 atoms, 768 k-points) on 16 vCPUs (AMD EPYC), summing to 39 min.", "phonopy, phonon spectrum and thermal properties from given force constants (10 atoms): 2 s on 4 vCPUs (AMD EPYC).", "phonopy, phonon density of states from given force constants (10 atoms): 2 s on 4 vCPUs (AMD EPYC).", "phonopy, phonon dispersion from given force constants (10 atoms): 2 s on 4 vCPUs (AMD EPYC).", "Together these used 10 vCPU-hours."]}}